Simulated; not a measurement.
{"formula": "Ir2Si", "space_group": "Pnma", "property": "dilute substitutional solute", "of": {"solute": "B", "on_the_site_of": "Si"}, "method": {"name": "r²SCAN supercell, relaxed in a fixed cell and corrected for its strain", "program": "dft", "known_error": "In pure non-magnetic metals, plain r²SCAN missed 22 measured heats of solution by 0.13 eV on average and up to 0.5, 32 changes of volume by 0.6 Å³ and up to 3.8, with transition metals' the worst, and 18 bindings with a vacancy by 0.07 eV and up to 0.2, and all three heats at saturation were 0.3 to 0.7 eV too high; no compound was checked."}, "notes": ["One atom of B took the place of one of Si in a supercell of 48 atoms that repeats every 9.3 Å, and the atoms were relaxed in the fixed cell.", "The values leave out spin–orbit coupling.", "The remaining notes are on the crystal's structure and ground state.", "A real form can lie above another if it is made at high pressure or temperature. DFT can also misrank two forms, as r²SCAN puts rutile above anatase, and hcp Co above bcc."], "caution": "The crystal's structure or ground state is in some doubt; see the notes after the results.", "structure": {"cell": {"a": 5.281, "b": 3.985, "c": 7.669}, "sites": [["Ir", "4c", 0.0232, 0.25, 0.2], ["Ir", "4c", 0.1603, 0.25, 0.574], ["Si", "4c", 0.2063, 0.25, 0.8989]], "relaxed_in": "r²SCAN", "starting_structure": "a calculated one from the Materials Project"}, "values": {"replaces": "Si", "heat_of_solution_from_its_element_eV": 0.27, "chemical_potential_of_the_replaced_atom_for_that_heat_from_its_element_eV": -1.7, "heat_of_solution_at_saturation_eV": 0.88, "change_of_volume_Å3_per_solute_atom": -4.6}, "ground_state": {"method": "r²SCAN", "program": "dft", "energy_above_hull_meV_per_atom": 75, "magnetic_order": "none"}, "notes_on_the_results": {"notes": ["Its heat of solution on Si is 0.27 eV, counted from α-rhombohedral B (space group R-3m). By these energies the host lies above a mixture of other phases, and so can't grow in equilibrium. The conditions that those would set stand in for its growth, with a chemical potential, counted from the element at 0 K, of −1.70 eV for Si. At saturation the heat on Si is 0.88 eV, with chemical potentials, counted from the elements at 0 K, of −0.61 eV for B and −1.70 eV for Si, in equilibrium with elemental Ir, solid Ir₃Si₂ (structure by analogy) and solid Ir₂B from our own calculations. That heat depends on how stable solid Ir₃Si₂ and solid Ir₂B really are, for which only a predicted structure was used. The higher the heat at saturation, the less dissolves there. The other elements' sites weren't calculated, and may be cheaper. The host lies 75 meV per atom above its competing phases of other formulas, and is taken as level with them for the chemical potentials, which is a convention: setting them by the host and some of those phases could move a heat by many times that much.", "Relaxing moves the nearest atoms: 7 Ir by 0.02 to 0.13 Å inwards. The B ends 0.19 Å off the site, and as nearest neighbours has 7 Ir at 2.18 to 2.66 Å. By the cell's stress and the host's bulk modulus, each atom of B would shrink the crystal by 4.6 Å³, or 34% of a mean atom's volume. For the fixed cell's strain, 0.02 eV has been taken off its energy there. This state has no moments, and no run started with one on the solute.", "No site between the atoms was calculated, and B usually prefers one in a metal. The cell was relaxed again after the B had been pushed 0.3 Å off its place, so that no symmetry could hold it. That gained no more than 0.02 eV. A lower form may still have been missed. Zero-point motion and the entropy of vibrations are left out.", "The remaining notes are on the crystal's structure and ground state.", "Another structure of this formula, one from Alexandria in space group Fm-3m, lies 43 meV per atom below the crystal."]}, "run_times": {"this_property": ["Choice of a supercell: 2 s on 16 vCPUs (Intel Xeon).", "r²SCAN single point (12 atoms, 1,024 k-points): 44 s on 4 vCPUs (Intel Xeon Platinum 8175M).", "r²SCAN single point, 4 runs: from 14 s (12 atoms, 1,024 k-points) to 2.2 min (48 atoms, 256 k-points) on 16 vCPUs (AMD EPYC), summing to 3.6 min.", "r²SCAN relaxation in a fixed cell, 3 runs (48 atoms, 3×3×3 k-mesh): from 29 s (4 steps) to 57 s (7 steps) on 16 vCPUs (AMD EPYC), summing to 2.0 min.", "Together these used 94 vCPU-minutes.", "Its runs, timed or not, include those on the perfect crystal, but not any shared ones behind its elements' energies and its competing phases."]}}